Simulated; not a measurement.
{"formula": "Sr2Al(CO3)F5", "space_group": "P2_1/c", "property": "electronic permittivity and Born charges", "method": {"name": "HSE06 perturbation theory, with the ions held, on the structure from r²SCAN", "program": "dft", "known_error": "In our tests of HSE06 on 19 crystals without moments, the electronic permittivity was typically 2% from the measured one, and at worst 35% too low."}, "notes": ["The indices and the reflectance, at normal incidence, hold well below the gap and above the vibrations, and the polarisability is by Clausius and Mossotti's relation. A single permittivity is a mean over directions, and the single index and the reflectance follow from the mean electronic permittivity. The principal indices are listed lowest first, and the birefringence is their spread.", "Tensors have x along a and y in the plane of a and b, and a Born tensor is that of the atom at its site's listed position, with a row for each direction of the field. An element's sites are numbered in the structure's order.", "The structure's stability wasn't tested in HSE06.", "The remaining notes are on the crystal's structure and ground state.", "The gap in r²SCAN is typically 20 to 30% too narrow, by our tests."], "structure": {"cell": {"a": 5.466, "b": 8.672, "c": 13.449, "beta": 105.09}, "sites": [["Sr", "4e", 0.1936, 0.1099, 0.4023], ["Sr", "4e", 0.1949, 0.6394, 0.4112], ["Al", "4e", 0.3016, 0.6286, 0.6685], ["C", "4e", 0.3254, 0.1254, 0.6403], ["O", "4e", 0.0905, 0.1214, 0.589], ["O", "4e", 0.3808, 0.1298, 0.7391], ["O", "4e", 0.4971, 0.1247, 0.5906], ["F", "4e", 0.0115, 0.1285, 0.9304], ["F", "4e", 0.1706, 0.7251, 0.2336], ["F", "4e", 0.1762, 0.0277, 0.2266], ["F", "4e", 0.3884, 0.722, 0.0893], ["F", "4e", 0.4086, 0.0073, 0.0869]], "relaxed_in": "r²SCAN", "starting_structure": "a measured one from the Crystallography Open Database"}, "values": {"electronic_permittivity": 2.25, "refractive_index": 1.5, "principal_refractive_indices": [1.451, 1.519, 1.532], "birefringence": 0.081, "reflectance_below_the_gap": 0.04, "electronic_polarisability_Å3_per_formula_unit": 10.8, "electronic_permittivity_tensor": [[2.32, 0, 0.02], [0, 2.11, 0], [0.02, 0, 2.33]], "born_charges_e": [{"site": "Sr1", "mean": 2.47, "tensor": [[2.51, -0.05, 0.01], [-0.04, 2.35, 0.04], [0.01, 0.06, 2.56]]}, {"site": "Sr2", "mean": 2.51, "tensor": [[2.53, 0.03, 0], [0.02, 2.46, -0.06], [-0.03, -0.06, 2.53]]}, {"site": "Al", "mean": 2.93, "tensor": [[2.83, 0.01, -0.01], [-0.02, 2.8, -0.03], [0.31, -0.05, 3.16]]}, {"site": "C", "mean": 2.21, "tensor": [[3.14, 0.04, 0.18], [0.03, 0.38, 0.11], [0.02, 0.08, 3.09]]}, {"site": "O1", "mean": -1.55, "tensor": [[-2.26, -0.06, -0.56], [-0.04, -0.98, -0.03], [-0.51, -0.05, -1.41]]}, {"site": "O2", "mean": -1.43, "tensor": [[-1.12, 0, -0.24], [0, -0.65, -0.08], [-0.27, -0.06, -2.53]]}, {"site": "O3", "mean": -1.51, "tensor": [[-2.17, 0.01, 0.49], [0, -0.9, -0.02], [0.47, -0.03, -1.47]]}, {"site": "F1", "mean": -1.15, "tensor": [[-1.14, -0.01, -0.09], [0, -1.18, -0.01], [-0.09, -0.02, -1.12]]}, {"site": "F2", "mean": -1.1, "tensor": [[-1.02, -0.27, 0.03], [-0.27, -1.04, 0.12], [-0.02, 0.06, -1.25]]}, {"site": "F3", "mean": -1.1, "tensor": [[-0.99, 0.27, 0.02], [0.26, -1.07, -0.13], [-0.02, -0.08, -1.25]]}, {"site": "F4", "mean": -1.14, "tensor": [[-1.16, 0.24, 0.07], [0.26, -1.1, -0.1], [0.06, -0.14, -1.16]]}, {"site": "F5", "mean": -1.13, "tensor": [[-1.15, -0.27, 0.09], [-0.3, -1.09, 0.07], [0.07, 0.1, -1.14]]}]}, "measured": ["Measured: refractive index 1.527 (stenonite, monoclinic, at 589 nm, single value)."], "ground_state": {"method": "r²SCAN", "program": "dft", "energy_above_hull_meV_per_atom": 0, "magnetic_order": "none"}, "run_times": {"this_property": ["HSE06 single point (48 atoms, 6 k-points): 24 s on 16 vCPUs (AMD EPYC).", "HSE06 DFPT permittivity and Born charges with their ground state (48 atoms, 6 k-points, further k-points of its own for the field's response): 2.0 min on 32 vCPUs (AMD EPYC).", "Together these used 72 vCPU-minutes."]}}